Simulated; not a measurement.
{"material": "amorphous SiO₂/largely crystalline HfO₂ with an oxide layer of 75% Ga and 25% Tl", "family": "dipole layers between amorphous silica and largely crystalline hafnia", "design": {"dopant": "Tl", "codopant": "Ga", "share": 75}, "added_cations_1e14_per_cm2": {"Ga": 5.44, "Tl": 1.81}, "method": "Learned potentials made this structure. NEP89 quenched the two films, and PET-MAD relaxed them, and then, with every mass set to 25 u, melted the middle of the stack at 5000 K, held it at 3200 K for 4.5 ps, cooled it to 1400 K in 9 ps and then to 100 K, and relaxed it. r²SCAN at 500 eV (PAW, Γ point, dipole correction) then relaxed it for up to 12 steps, towards 0.12 eV/Å. Atoms tagged 0 stayed where the potentials put them, and those tagged 2 moved as one body. The undoped stacks' and crystalline oxides' values were calculated beforehand in the DFT code, with the same PAW files. A threshold shift is the vacuum step of a blank, which is the same stack with a layer of HfO₂, less this stack's.", "check_against_measurements": "This method missed its check: for six elements, differences between mean shifts were 0.32 V off, where 0.25 was allowed and predicting no change gives 0.44. That supports a large change's direction, and not its size. The other quantities are unchecked. No measured shift was compared for Ga. No measured shift was compared for Tl.", "limits": "There is no silicon channel, gate metal or fixed charge, and the layer was put at the interface by hand. The potentials have no explicit long-range electrostatics. PET-MAD's energies favour large dipoles more than r²SCAN's do, so it probably exaggerates differences between layers. The slab's free faces can set its gap. The melt's height is fixed by an assumed volume for each oxide, which the added thickness mostly repeats.", "note": "This is one small glass. Its step scatters from glass to glass by 0.6 to 1.2 V, depending on the layer, so only the mean of many is a prediction. A state's shares are as the DFT code divides it among the atoms, and another division would give other shares.", "zero_of_the_shifts": "The blank only adds HfO₂ to HfO₂, which should shift nothing, yet its vacuum step lies 0.26 ± 0.05 V from that of the stack with no layer, for an unknown cause. So the zero of these shifts is unsure by about that much, and those from the blank were mostly more negative than the measured ones.", "threshold_shift_of_all_cells_V": {"mean": -0.435, "standard_error": 0.077, "cells": 125, "mean_from_the_stack_with_no_layer": -0.174}, "r2SCAN": {"vacuum_step_hafnia_less_silica_eV": -1.229, "slab_gap_eV": 3.921, "highest_filled_state_shares": {"Si": 0.01, "O": 0.57, "Hf": 0.01, "Ga": 0.04, "Tl": 0.37}, "lowest_empty_state_shares": {"Si": 0.0, "O": 0.47, "Hf": 0.4, "Ga": 0.12, "Tl": 0.01}, "threshold_shift_V": 0.268, "largest_force_left_eV_per_angstrom": 0.23, "dopants": {"Ga": {"effective_coordination_number": 3.8, "oxygen_bond_angstrom": 1.851, "share_of_its_oxygens_on_Si": 0.35, "share_of_its_oxygens_on_Hf": 0.55}, "Tl": {"effective_coordination_number": 3.63, "oxygen_bond_angstrom": 2.622, "share_of_its_oxygens_on_Si": 0.75, "share_of_its_oxygens_on_Hf": 0.38}}, "Si_O_Si_bridges": 43, "oxygens_on_one_Si": 10, "O_O_bonds": 0}, "structure_from_the_learned_potentials": {"cell_angstrom": [10.5, 10.5, 29.0], "elements": "Si O Si O O Si Si O Si O O O O Si O Si O O O O Si O Si O O Si Si Si O O O O Si O O Si O O O Si O O O Si O Si O O O O O O O Si Si O O O O O O O Si Si Si O Si O O Si O O Hf Hf Hf Hf Hf O O O Hf Hf O Hf Hf O O O O O O Hf O O O O O O Hf Hf O Hf O O O O O O Hf O O O Hf O Hf O Hf Hf O O O O O Hf O Hf O O O O O Hf Hf O Hf Hf O O O O O O O O Ga Tl O O O O Ga Ga Ga O O O O O Tl O Ga Ga", "tags": "111100101001000000000101111000010101001010100010101100110001111111110011222122222111221121121212111112121112121222121121221212121221122121112122111111111111111111", "positions_angstrom": [[7.171, 4.77, 9.253], [4.762, 2.438, 11.983], [0.596, 1.6, 11.52], [3.682, 9.551, 16.773], [0.617, 8.298, 5.915], [5.634, 7.336, 8.596], [5.608, 3.742, 11.509], [6.863, 6.361, 9.045], [9.073, 9.682, 16.232], [8.092, 10.269, 7.992], [0.619, 5.64, 6.051], [4.963, 8.176, 9.834], [3.835, 1.949, 5.425], [0.667, 4.243, 6.881], [4.625, 6.351, 7.77], [8.202, 0.136, 6.397], [4.425, 3.103, 7.666], [7.179, 9.641, 5.585], [0.771, 4.534, 8.48], [8.822, 2.155, 8.626], [4.677, 1.736, 8.505], [5.913, 3.974, 9.921], [8.435, 2.931, 7.259], [2.45, 9.188, 9.897], [7.101, 3.507, 12.157], [3.327, 5.953, 11.632], [3.66, 1.417, 11.346], [1.352, 7.004, 6.511], [7.817, 1.752, 6.274], [5.42, 7.312, 5.424], [9.778, 3.491, 6.559], [10.423, 8.999, 10.473], [3.579, 0.453, 6.068], [9.554, 2.057, 14.464], [2.006, 3.444, 6.448], [3.788, 8.846, 10.761], [9.753, 10.49, 5.917], [1.272, 7.04, 8.145], [9.947, 2.778, 11.496], [5.799, 8.831, 5.99], [4.124, 10.316, 11.454], [2.869, 7.014, 5.963], [2.176, 1.866, 11.909], [7.788, 0.97, 9.04], [6.238, 1.427, 8.829], [0.658, 9.84, 6.413], [8.435, 4.611, 10.286], [2.009, 0.063, 5.858], [0.149, 6.384, 10.462], [0.725, 9.852, 8.022], [7.972, 0.469, 10.536], [8.198, 10.445, 13.279], [3.978, 0.544, 7.646], [3.627, 3.347, 6.271], [10.223, 7.633, 11.413], [0.741, 0.874, 10.075], [5.976, 8.555, 7.583], [4.214, 4.76, 5.672], [7.401, 4.099, 7.782], [0.532, 7.703, 12.8], [8.525, 8.169, 16.391], [3.715, 1.804, 9.788], [8.694, 3.871, 11.736], [1.22, 5.888, 9.326], [9.569, 0.593, 13.898], [2.626, 5.68, 10.155], [1.006, 9.852, 9.589], [9.133, 4.708, 13.045], [4.566, 9.791, 5.507], [4.319, 6.324, 6.167], [0.05, 0.467, 12.575], [4.754, 5.123, 11.849], [6.838, 4.382, 22.045], [9.425, 2.629, 23.143], [4.175, 9.631, 23.136], [2.151, 5.414, 14.766], [9.428, 9.629, 23.141], [8.278, 0.882, 23.569], [5.429, 6.13, 21.56], [2.707, 6.131, 21.756], [1.591, 4.382, 22.047], [5.035, 6.038, 19.366], [4.175, 0.697, 19.222], [0.088, 2.515, 19.484], [9.424, 6.128, 23.143], [5.469, 4.385, 23.52], [8.865, 5.744, 18.524], [4.008, 4.254, 19.848], [0.219, 7.884, 23.509], [4.144, 8.003, 19.03], [2.567, 9.852, 13.806], [1.592, 7.882, 22.04], [3.991, 2.834, 17.734], [8.277, 4.382, 23.571], [8.63, 7.892, 11.716], [0.218, 4.377, 23.517], [9.31, 8.065, 19.431], [1.396, 0.876, 19.874], [2.625, 7.84, 17.549], [2.58, 0.846, 17.988], [1.582, 9.571, 18.043], [6.84, 7.877, 22.041], [1.529, 2.684, 18.122], [2.704, 2.634, 21.759], [6.612, 0.947, 19.907], [1.081, 4.49, 19.804], [3.396, 5.85, 17.976], [0.18, 2.624, 21.561], [5.28, 2.618, 19.384], [7.959, 6.128, 21.749], [6.518, 7.714, 19.923], [5.426, 2.64, 21.56], [6.842, 0.882, 22.041], [2.704, 9.632, 21.748], [0.111, 9.643, 19.451], [5.468, 0.883, 23.508], [7.946, 0.955, 18.222], [5.378, 9.559, 19.456], [8.278, 7.875, 23.569], [6.37, 6.084, 17.782], [7.954, 2.634, 21.755], [3.028, 7.886, 23.566], [9.346, 0.84, 19.751], [4.175, 2.633, 23.146], [1.35, 7.921, 19.986], [1.589, 0.882, 22.042], [6.598, 2.496, 17.809], [3.028, 0.88, 23.567], [4.818, 1.278, 15.003], [0.177, 9.633, 21.556], [5.469, 7.882, 23.512], [7.776, 7.578, 18.22], [7.657, 4.3, 17.752], [3.028, 4.385, 23.576], [4.177, 6.132, 23.145], [0.128, 6.36, 19.372], [5.427, 9.628, 21.553], [6.904, 9.545, 18.18], [8.095, 4.411, 15.83], [6.548, 4.331, 19.758], [0.184, 6.127, 21.562], [2.15, 7.399, 15.384], [0.218, 0.877, 23.515], [7.951, 9.629, 21.759], [8.518, 9.705, 11.631], [7.099, 6.099, 14.184], [0.947, 6.747, 17.677], [9.071, 2.876, 18.23], [3.528, 7.594, 11.793], [9.672, 10.193, 17.65], [3.927, 2.633, 15.844], [9.469, 3.86, 14.713], [3.424, 0.044, 15.21], [0.556, 4.524, 15.227], [2.366, 5.484, 12.821], [3.638, 4.308, 15.294], [10.144, 9.873, 14.95], [7.942, 0.347, 16.111], [6.212, 9.772, 14.692], [2.436, 1.408, 16.053], [1.417, 8.565, 14.103], [2.686, 4.172, 18.504]]}, "structure_after_r2SCAN": {"cell_angstrom": [10.5, 10.5, 29.0], "elements": "Si O Si O O Si Si O Si O O O O Si O Si O O O O Si O Si O O Si Si Si O O O O Si O O Si O O O Si O O O Si O Si O O O O O O O Si Si O O O O O O O Si Si Si O Si O O Si O O Hf Hf Hf Hf Hf O O O Hf Hf O Hf Hf O O O O O O Hf O O O O O O Hf Hf O Hf O O O O O O Hf O O O Hf O Hf O Hf Hf O O O O O Hf O Hf O O O O O Hf Hf O Hf Hf O O O O O O O O Ga Tl O O O O Ga Ga Ga O O O O O Tl O Ga Ga", "tags": "111100101001000000000101111000010101001010100010101100110001111111110011222122222111221121121212111112121112121222121121221212121221122121112122111111111111111111", "positions_angstrom": [[7.161, 4.765, 9.252], [4.817, 2.372, 11.972], [0.633, 1.581, 11.542], [3.515, 9.443, 17.035], [0.617, 8.298, 5.915], [5.634, 7.336, 8.596], [5.606, 3.724, 11.518], [6.863, 6.361, 9.045], [8.632, 9.453, 15.861], [8.092, 10.269, 7.992], [0.619, 5.64, 6.051], [4.937, 8.184, 9.81], [3.835, 1.949, 5.425], [0.667, 4.243, 6.881], [4.625, 6.351, 7.77], [8.202, 0.136, 6.397], [4.425, 3.103, 7.666], [7.179, 9.641, 5.585], [0.771, 4.534, 8.48], [8.822, 2.155, 8.626], [4.677, 1.736, 8.505], [5.903, 3.984, 9.93], [8.435, 2.931, 7.259], [2.371, 9.09, 9.942], [7.116, 3.5, 12.139], [3.281, 5.932, 11.726], [3.669, 1.412, 11.33], [1.352, 7.004, 6.511], [7.817, 1.752, 6.274], [5.42, 7.312, 5.424], [9.778, 3.491, 6.559], [10.309, 8.987, 10.443], [3.579, 0.453, 6.068], [9.432, 1.95, 14.451], [2.006, 3.444, 6.448], [3.752, 8.804, 10.76], [9.753, 10.49, 5.917], [1.272, 7.04, 8.145], [9.942, 2.712, 11.476], [5.799, 8.831, 5.99], [4.078, 10.296, 11.415], [2.869, 7.014, 5.963], [2.208, 1.902, 11.899], [7.788, 0.97, 9.04], [6.238, 1.427, 8.829], [0.658, 9.84, 6.413], [8.442, 4.576, 10.254], [2.009, 0.063, 5.858], [0.074, 6.347, 10.38], [0.725, 9.852, 8.022], [7.952, 0.472, 10.522], [8.242, 10.395, 13.055], [3.978, 0.544, 7.646], [3.627, 3.347, 6.271], [10.096, 7.552, 11.327], [0.762, 0.831, 10.106], [5.976, 8.555, 7.583], [4.214, 4.76, 5.672], [7.401, 4.099, 7.782], [0.337, 7.654, 12.727], [8.076, 7.939, 15.982], [3.714, 1.817, 9.78], [8.709, 3.831, 11.695], [1.217, 5.877, 9.323], [9.544, 0.519, 13.809], [2.556, 5.653, 10.25], [0.968, 9.816, 9.598], [9.205, 4.685, 12.968], [4.566, 9.791, 5.507], [4.319, 6.324, 6.167], [0.186, 0.466, 12.639], [4.69, 5.054, 11.874], [6.26, 4.169, 21.622], [8.848, 2.415, 22.721], [3.597, 9.418, 22.713], [2.187, 5.276, 14.954], [8.85, 9.415, 22.718], [7.701, 0.669, 23.146], [4.851, 5.916, 21.138], [2.13, 5.918, 21.333], [1.014, 4.168, 21.624], [4.52, 5.786, 18.962], [3.568, 0.584, 19.112], [-0.5, 2.296, 19.076], [8.847, 5.914, 22.72], [4.892, 4.171, 23.097], [8.241, 5.524, 18.212], [3.43, 4.091, 19.438], [-0.359, 7.67, 23.087], [3.524, 7.606, 18.876], [2.6, 9.479, 13.794], [1.014, 7.669, 21.617], [3.422, 2.552, 17.446], [7.7, 4.168, 23.148], [8.49, 7.776, 11.536], [-0.36, 4.164, 23.094], [8.753, 7.85, 19.045], [0.8, 0.664, 19.48], [1.954, 7.588, 17.515], [2.089, 0.691, 17.744], [1.027, 9.421, 17.595], [6.263, 7.663, 21.618], [0.945, 2.458, 17.711], [2.127, 2.42, 21.337], [6.052, 0.72, 19.444], [0.514, 4.259, 19.408], [2.823, 5.539, 17.359], [-0.398, 2.41, 21.138], [4.746, 2.404, 19.014], [7.382, 5.914, 21.327], [5.956, 7.515, 19.47], [4.848, 2.426, 21.137], [6.264, 0.668, 21.619], [2.127, 9.419, 21.325], [-0.457, 9.448, 19.038], [4.89, 0.67, 23.086], [7.378, 0.743, 17.797], [4.699, 9.351, 18.884], [7.701, 7.661, 23.146], [5.825, 5.876, 17.336], [7.376, 2.42, 21.332], [2.45, 7.672, 23.144], [8.763, 0.629, 19.355], [3.598, 2.42, 22.723], [0.822, 7.695, 19.502], [1.011, 0.668, 21.619], [6.025, 2.318, 17.367], [2.45, 0.667, 23.144], [4.663, 0.928, 14.949], [-0.401, 9.419, 21.133], [4.891, 7.669, 23.09], [7.208, 7.39, 17.825], [7.11, 4.102, 17.307], [2.45, 4.172, 23.154], [3.599, 5.919, 22.723], [-0.531, 6.102, 19.014], [4.85, 9.414, 21.13], [6.336, 9.33, 17.727], [7.931, 4.318, 15.534], [5.996, 4.13, 19.368], [-0.394, 5.914, 21.14], [1.889, 7.334, 15.415], [-0.359, 0.663, 23.092], [7.373, 9.416, 21.336], [8.507, 9.595, 11.45], [7.167, 6.174, 13.877], [0.346, 6.421, 17.351], [8.48, 2.672, 17.863], [3.557, 7.56, 11.792], [9.082, 9.949, 17.328], [3.65, 2.314, 15.567], [9.447, 3.777, 14.623], [3.345, -0.333, 15.259], [0.585, 4.305, 15.188], [2.369, 5.591, 12.998], [3.66, 3.994, 15.0], [9.944, 9.696, 14.819], [7.528, 0.122, 15.666], [5.991, 9.757, 13.905], [2.172, 1.058, 15.741], [1.213, 8.431, 14.072], [2.093, 3.944, 18.112]]}, "run_times": ["melt and quench of 2 cells with the learned potential PET-MAD, 64 runs (162 atoms): 3,101 to 7,456 s each on 4 vCPUs (AMD EPYC, Intel Xeon).", "r²SCAN relaxation, 126 runs (162 atoms): 112 to 1,014 s each on 16 vCPUs (AMD EPYC, Intel Xeon).", "HSE06 single point, 4 runs (162 atoms): 435 to 557 s each on 16 vCPUs (AMD EPYC)."]}